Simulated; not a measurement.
{"formula": "Sc2Ti4Si3N3", "space_group": "C2/c", "property": "plasma frequency and Fermi velocity", "method": {"name": "r²SCAN", "program": "The DFT code and BoltzTraP2 26.3.1", "known_error": "In our tests on 28 metals, its plasma frequencies missed the measured ones by 13% in the median and were mostly too high, most of all in the magnets Fe and FeSn, at 1.7 and 2.6 times the measured."}, "notes": ["BoltzTraP2 interpolated the bands from 1469 irreducible k-points. The sums over the Fermi surface are at 300 K, without spin–orbit coupling. The plasma frequency is Drude's, unscreened. All electrons are taken to have one mean free path λ, which isn't calculated. Correlations that make electrons heavier are left out."], "structure": {"cell": {"a": 9.176, "b": 5.296, "c": 13.265, "beta": 103.67}, "sites": [["Sc", "8f", 0.045, 0.0814, 0.8945], ["Ti", "8f", 0.1121, 0.4125, 0.0852], ["Ti", "8f", 0.223, 0.4188, 0.415], ["Si", "4e", 0, 0.485, 0.25], ["Si", "8f", 0.2152, 0.131, 0.251], ["N", "4c", 0.25, 0.25, 0], ["N", "8f", 0.0839, 0.2512, 0.4999]], "relaxed_in": "r²SCAN", "starting_structure": "a calculated one from the Open Quantum Materials Database"}, "values": {"plasma_frequency_eV": 3.12, "rms_fermi_velocity_1e5_m_per_s": 3.37, "resistivity_times_mean_free_path_1e-16_ohm_m2": 19.9, "lowest_plasma_frequency_eV": 2.09, "highest_plasma_frequency_eV": 3.62, "resistivity_times_mean_free_path_along_best_axis_1e-16_ohm_m2": 16.4, "resistivity_times_mean_free_path_along_worst_axis_1e-16_ohm_m2": 30.9}, "ground_state": {"method": "r²SCAN", "program": "dft", "energy_above_hull_meV_per_atom": 111, "magnetic_order": "none"}, "notes_on_the_results": {"notes": ["The plasma frequency is 3.62 eV at 4° from a, 3.43 along b and 2.09 at 4° from the normal to the ab plane, with a root mean square of 3.12. On their own k-mesh, these sums have 0.43 states per eV and atom at the Fermi level.", "The resistivity times λ is 16.4 × 10⁻¹⁶ Ω m² at 6° from a, 17.5 along b and 30.9 at 6° from the normal to the ab plane, with a harmonic mean of 19.9."]}, "run_times": {"this_property": ["r²SCAN single point with band energies, 8 runs (24 atoms, 180 k-points): from 33 s (bands at 70 k-points) to 2.3 min (bands at 735 k-points) on 16 vCPUs, summing to 9.8 min.", "BoltzTraP2, band interpolation and Boltzmann transport, 4 runs (24 atoms, 10 bands): from 4 s (70 irreducible k-points) to 21 s (1,469 irreducible k-points) on 4 vCPUs (AMD EPYC), summing to 34 s.", "Together these used 2.6 vCPU-hours."]}}